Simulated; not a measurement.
{"formula": "Ti6Ir2N", "space_group": "C2/m", "property": "Mössbauer parameters", "of": {"nucleus": "193Ir"}, "method": {"name": "r²SCAN", "program": "dft", "known_error": "These runs use's own PAW data, which differ from the ground state's."}, "notes": ["Spin–orbit coupling is left out, which can move the gradients at and beside Ir. In our tests it moved some heavy elements' by next to nothing, and Bi's in Bi₂Se₃ by over half."], "values": {"sites": {"Ir": {"isomer_shift_mm_per_s": 2.0, "quadrupole_splitting_mm_per_s": 1.44, "Vzz_1e21_V_per_m2": 8.71, "asymmetry": 0.67, "Vzz_axis": "towards a neighbouring Ti"}}}, "structure": {"cell": {"a": 9.945, "b": 5.715, "c": 5.795, "beta": 125.5}, "sites": [["Ti", "4i", 0.2493, 0, 0.1746], ["Ti", "8j", 0.0419, 0.2475, 0.2902], ["Ir", "4i", 0.247, 0, 0.7444], ["N", "2a", 0, 0, 0]], "relaxed_in": "r²SCAN", "starting_structure": "a guess, made by putting other elements into a known structure and scaling its cell"}, "ground_state": {"method": "r²SCAN", "program": "dft", "energy_above_hull_meV_per_atom": 83, "magnetic_order": "none"}, "notes_on_the_results": {"notes": ["The parameters are for atoms at rest. Velocities are for the γ ray of 73 keV. The splitting has the sign of eQVzz, for the ground level's tabulated quadrupole moment Q of +751 mb (Stone, IAEA, INDC(NDS)-0833, 2021).", "By Löwdin's projections in the DFT code, Ir's d orbitals hold 7.96 electrons, and dxy + dx²−y² − (dxz + dyz)/2 − dz² is −0.02, with z along the axis of Vzz. These counts move charge from anions to cations, so they compare only between sites with like neighbours, and to about 0.03 electron. A positive imbalance makes Vzz more positive, but uneven p orbitals, which aren't counted, often outweigh it.", "The isomer shift is against Ir metal, from the density at the nucleus by a straight line that is fitted to the measured shifts of 7 sites. So few sites make the known error itself unsure, and five of them are complex ions, which we calculated in salts of our own choice.", "The remaining notes are on the crystal's structure and ground state.", "The crystal's relaxation began in space group P2_1/c with 18 atoms in the primitive cell, and ended within 0.03 Å of the higher symmetry of space group C2/m."]}, "run_times": {"this_property": ["r²SCAN single point with electric field gradients (9 atoms, 14×14×14 k-mesh): 70 s on 16 vCPUs (Intel Xeon).", "r²SCAN single point with electric field gradients on a coarser k-mesh as a check (9 atoms, 11×11×11 k-mesh): 2.7 min on 4 vCPUs (Intel Xeon).", "r²SCAN single point (9 atoms, 700 k-points): 14 s on 16 vCPUs (AMD EPYC).", "Together these used 33 vCPU-minutes."]}}